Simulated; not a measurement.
{"formula": "La2NiIn", "space_group": "P4/mmm", "property": "electric field gradients and quadrupole couplings", "method": {"name": "r²SCAN", "program": "our DFT code", "known_error": "In our tests on 74 crystals, 83 quadrupole couplings of various elements lay typically 10% from the measured ones, and within 25% four times in five, though small ones can be far off."}, "notes": ["The gradients are for atoms at rest. Vzz is the tensor's principal value of largest size. A coupling is the size of eQVzz/h, for the isotope's tabulated quadrupole moment Q (Stone, IAEA, INDC(NDS)-0833, 2021).", "Spin–orbit coupling is left out, which can move the gradients at and beside In. In our tests it moved some heavy elements' by next to nothing, and Bi's in Bi₂Se₃ by over half.", "The gradient at Ni is less sure than the known error says. In our repeats of gradients over 0.3 × 10²¹ V/m² that passed our other checks, our DFT code's and VASP's sizes differed by over a quarter at 17 of 48 sites of Ni and 12 of 44 of Ir, against 4% of all others."], "caution": "Some of these results are doubtful; see the notes after them.", "structure": {"cell": {"a": 3.608, "c": 8.081}, "sites": [["La", "2g", 0, 0, 0.2078], ["Ni", "1c", 0.5, 0.5, 0], ["In", "1d", 0.5, 0.5, 0.5]], "relaxed_in": "r²SCAN", "starting_structure": "a calculated one from the Alexandria database"}, "values": {"sites": {"La": {"Vzz_1e21_V_per_m2": 0.11, "asymmetry": 0.0, "isotope": "139La", "quadrupole_coupling_size_MHz": 0.562, "highest_NQR_line_MHz": 0.12}, "Ni": {"Vzz_1e21_V_per_m2": 0.1, "asymmetry": 0.0, "isotope": "61Ni", "quadrupole_coupling_size_MHz": 0.401, "highest_NQR_line_MHz": 0.2}, "In": {"Vzz_1e21_V_per_m2": -11.4, "asymmetry": 0.0, "Vzz_axis": "along c", "isotope": "115In", "quadrupole_coupling_size_MHz": 212, "highest_NQR_line_MHz": 35.3}}}, "ground_state": {"method": "r²SCAN", "program": "our DFT code", "energy_above_hull_meV_per_atom": 85, "magnetic_order": "none"}, "notes_on_the_results": {"notes": ["By Löwdin's projections, In's p orbital along the axis of Vzz holds 0.83 electrons, and the two across it 0.66 each on average. These counts move charge from anions to cations, so they compare only between sites with like neighbours, and to about 0.03 electron. In our tests an imbalance of under 0.2 electron followed the gradient poorly.", "At La and Ni, a coarser mesh of k-points may change the gradient by up to a quarter, or by 0.04 × 10²¹ V/m² where it is small."]}, "run_times": {"this_property": ["Our DFT code, r²SCAN single point with electric field gradients (4 atoms, 9,522 k-points): 35 s on 16 vCPUs (Intel Xeon).", "Our DFT code, r²SCAN single point with electric field gradients (4 atoms, 3,584 k-points): 26 s on 4 vCPUs (AMD EPYC).", "Our DFT code, r²SCAN single point (4 atoms, 1,944 k-points): 21 s on 4 vCPUs (AMD EPYC).", "Together these used 12 vCPU-minutes."]}}